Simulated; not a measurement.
{"material": "amorphous SiO₂/largely crystalline HfO₂ with an oxide layer of Eu", "family": "dipole layers between amorphous silica and largely crystalline hafnia", "design": {"dopant": "Eu", "codopant": null, "share": 50}, "added_cations_1e14_per_cm2": {"Eu": 7.26}, "method": "Learned potentials made this structure. NEP89 quenched the two films, and PET-MAD relaxed them, and then, with every mass set to 25 u, melted the middle of the stack at 5000 K, held it at 3200 K for 4.5 ps, cooled it to 1400 K in 9 ps and then to 100 K, and relaxed it. r²SCAN in VASP at 420 eV (PAW, Γ point, dipole correction) then relaxed it for up to 12 steps, towards 0.12 eV/Å. Atoms tagged 0 stayed where the potentials put them, and those tagged 2 moved as one body. A threshold shift is the vacuum step of a blank, which is the same stack with a layer of HfO₂, less this stack's. The learned potential is poor for open 4f shells, so it melted Y in place of Eu, and only the DFT relaxation tells the two apart. There Eu is trivalent, with its 4f electrons held in the core, so their levels are left out of the gap. Our DFT code has no PAW file of Eu, Gd or Yb with 4f in the core, so VASP calculated these cells. The undoped ones are our DFT code's.", "check_against_measurements": "This method missed its check: for six elements, differences between mean shifts were 0.32 V off, where 0.25 was allowed and predicting no change gives 0.44. That supports a large change's direction, and not its size. The other quantities are unchecked. No measured shift was compared for Eu.", "limits": "There is no silicon channel, gate metal or fixed charge, and the layer was put at the interface by hand. The potentials have no explicit long-range electrostatics. PET-MAD's energies favour large dipoles more than r²SCAN's do, so it probably exaggerates differences between layers. The slab's free faces can set its gap. The melt's height is fixed by an assumed volume for each oxide, which the added thickness mostly repeats.", "note": "This is one small glass. Its step scatters from glass to glass by 0.6 to 1.2 V, depending on the layer, so only the mean of many is a prediction. A state's shares are of its weight inside VASP's PAW spheres, and another division would give other shares.", "zero_of_the_shifts": "The blank only adds HfO₂ to HfO₂, which should shift nothing, yet its vacuum step lies 0.26 ± 0.05 V from that of the stack with no layer, for an unknown cause. So the zero of these shifts is unsure by about that much, and those from the blank were mostly more negative than the measured ones.", "threshold_shift_of_all_cells_V": {"mean": -0.406, "standard_error": 0.071, "cells": 128, "mean_from_the_stack_with_no_layer": -0.141}, "r2SCAN": {"vacuum_step_hafnia_less_silica_eV": -1.151, "slab_gap_eV": 4.025, "highest_filled_state_shares": {"Si": 0.0, "O": 0.74, "Hf": 0.01, "Eu": 0.25}, "lowest_empty_state_shares": {"Si": 0.0, "O": 0.15, "Hf": 0.85, "Eu": 0.0}, "threshold_shift_V": -0.465, "largest_force_left_eV_per_angstrom": 0.399, "dopants": {"Eu": {"effective_coordination_number": 4.94, "oxygen_bond_angstrom": 2.304, "share_of_its_oxygens_on_Si": 0.36, "share_of_its_oxygens_on_Hf": 0.52}}, "Si_O_Si_bridges": 45, "oxygens_on_one_Si": 6, "O_O_bonds": 0}, "structure_from_the_learned_potentials": {"cell_angstrom": [10.5, 10.5, 29.0], "elements": "Si O Si O O O O O O Si O O O O Si Si O Si O Si O O O O Si O Si Si O O Si O O Si Si Si O O O Si O Si O O O Si Si Si Si O O O O O O O O O O O Si Si O O Si O O Si O O O O Hf O O O O O O O O O O O Hf Hf Hf O Hf O O O O O Hf Hf O O Hf O Hf O O O Hf O O O O Hf Hf O O Hf O O O O Hf Hf O O Hf Hf O O Hf O O Hf O O O Hf Hf O O O Hf O Hf O Hf O O O O Eu O O O Eu O Eu O Eu Eu O Eu O O O Eu Eu", "tags": "11101010110010101110000110000110000010011010110111100110111000100001110011112122211211121222111221212222121122212221211121121112211112211221222211111111111111111111", "positions_angstrom": [[3.812, 8.945, 10.781], [10.328, 1.394, 10.265], [2.671, 7.217, 12.991], [9.895, 1.526, 6.084], [5.909, 3.948, 12.2], [2.95, 8.216, 5.362], [3.756, 8.247, 12.253], [3.954, 6.67, 8.787], [8.374, 4.549, 12.728], [10.37, 1.225, 11.891], [7.539, 0.433, 5.316], [5.524, 9.154, 5.287], [1.451, 6.998, 11.89], [8.316, 4.594, 7.728], [7.527, 0.003, 11.523], [4.426, 3.384, 8.61], [3.927, 2.089, 12.34], [7.0, 5.233, 8.601], [2.153, 8.088, 14.261], [0.412, 2.685, 6.627], [1.203, 8.597, 7.273], [1.874, 0.763, 8.252], [1.94, 2.366, 6.211], [6.442, 6.795, 8.26], [6.903, 7.936, 13.408], [10.326, 4.081, 6.062], [7.068, 9.426, 5.757], [8.041, 10.284, 8.357], [0.317, 2.795, 8.256], [5.164, 8.55, 9.967], [2.795, 1.253, 11.48], [9.375, 7.399, 7.308], [2.1, 6.208, 6.856], [9.219, 7.242, 5.69], [4.06, 9.236, 6.017], [2.875, 1.327, 7.062], [2.354, 0.726, 14.756], [3.12, 4.274, 8.282], [8.546, 5.795, 5.365], [7.156, 5.076, 11.856], [6.499, 1.313, 11.71], [1.636, 7.568, 6.084], [5.627, 8.218, 14.341], [5.764, 4.244, 8.257], [7.316, 5.195, 10.224], [5.356, 2.502, 11.587], [8.265, 1.59, 6.193], [5.1, 7.761, 8.536], [1.32, 7.387, 10.312], [4.864, 2.827, 10.081], [7.653, 10.204, 9.914], [0.289, 7.352, 5.157], [3.415, 0.221, 6.018], [6.998, 9.182, 12.295], [2.463, 8.494, 10.018], [9.588, 9.929, 8.021], [6.576, 6.449, 12.593], [2.225, 2.245, 10.305], [9.034, 0.291, 12.131], [7.849, 1.303, 7.771], [10.303, 8.498, 8.071], [2.657, 5.803, 8.331], [1.545, 6.014, 9.472], [7.112, 9.356, 7.389], [8.732, 4.411, 6.184], [4.313, 8.902, 7.568], [8.168, 8.371, 5.156], [1.048, 1.778, 9.263], [3.372, 5.941, 13.702], [10.484, 8.048, 9.645], [4.19, 2.051, 7.707], [7.878, 3.098, 5.691], [4.073, 9.959, 18.072], [8.754, 6.413, 17.834], [0.67, 6.362, 20.099], [7.511, 8.407, 19.755], [0.72, 4.309, 23.843], [2.73, 3.279, 17.856], [4.222, 4.31, 23.843], [0.721, 9.558, 23.844], [9.473, 1.9, 21.834], [4.635, 0.49, 16.285], [3.572, 8.569, 16.664], [7.722, 9.557, 23.843], [7.941, 10.006, 18.62], [4.272, 4.625, 18.304], [5.987, 7.102, 19.757], [4.223, 9.558, 23.843], [2.552, 7.163, 19.703], [5.972, 9.875, 22.024], [5.97, 1.902, 21.834], [9.473, 9.875, 22.023], [8.576, 1.866, 15.222], [5.866, 3.166, 17.803], [0.863, 4.221, 17.488], [2.471, 8.408, 23.414], [4.218, 7.118, 23.781], [0.593, 5.754, 16.207], [9.473, 3.158, 23.416], [9.462, 3.716, 17.904], [4.222, 5.743, 22.313], [7.724, 4.308, 23.844], [7.724, 7.116, 23.784], [4.223, 1.868, 23.791], [9.288, 7.093, 19.677], [2.471, 4.627, 22.025], [2.068, 8.878, 18.917], [2.537, 5.876, 18.159], [9.473, 4.622, 22.021], [5.972, 3.158, 23.417], [9.473, 8.407, 23.415], [7.767, 0.831, 20.254], [0.722, 7.116, 23.788], [4.223, 0.496, 22.318], [2.466, 7.154, 21.83], [4.218, 5.923, 20.176], [0.723, 1.867, 23.789], [4.144, 0.688, 20.074], [7.627, 4.65, 17.885], [0.691, 10.173, 18.269], [2.474, 1.905, 21.836], [4.542, 8.37, 19.3], [9.49, 2.336, 19.673], [2.472, 3.16, 23.418], [0.779, 0.769, 20.137], [9.777, 8.812, 18.773], [2.522, 2.086, 19.66], [5.973, 4.625, 22.026], [5.973, 7.151, 21.832], [5.973, 2.028, 19.678], [7.727, 5.869, 20.213], [0.815, 3.304, 19.556], [7.656, 3.266, 19.584], [7.723, 0.493, 22.316], [0.721, 5.745, 22.314], [0.231, 9.67, 16.354], [4.06, 4.938, 16.219], [7.722, 1.866, 23.786], [0.723, 0.495, 22.317], [7.434, 4.492, 15.864], [7.724, 5.742, 22.314], [9.475, 7.15, 21.832], [5.972, 8.408, 23.414], [2.473, 9.879, 22.026], [5.206, 2.777, 14.874], [0.849, 2.918, 15.931], [4.273, 3.246, 19.866], [5.421, 4.862, 14.529], [3.737, 0.042, 10.942], [10.339, 2.299, 13.085], [6.095, 0.462, 18.335], [6.585, 1.694, 16.133], [9.453, 0.93, 18.232], [3.263, 2.261, 15.867], [7.768, 9.446, 16.768], [3.863, 9.54, 14.739], [9.218, 3.777, 14.558], [8.268, 7.73, 14.251], [2.621, 6.634, 15.937], [1.422, 0.586, 12.108], [2.454, 0.785, 17.967], [5.939, 5.861, 18.167], [9.182, 7.971, 16.169], [0.21, 0.95, 15.015]]}, "structure_after_r2SCAN": {"cell_angstrom": [10.5, 10.5, 29.0], "elements": "Si O Si O O O O O O Si O O O O Si Si O Si O Si O O O O Si O Si Si O O Si O O Si Si Si O O O Si O Si O O O Si Si Si Si O O O O O O O O O O O Si Si O O Si O O Si O O O O Hf O O O O O O O O O O O Hf Hf Hf O Hf O O O O O Hf Hf O O Hf O Hf O O O Hf O O O O Hf Hf O O Hf O O O O Hf Hf O O Hf Hf O O Hf O O Hf O O O Hf Hf O O O Hf O Hf O Hf O O O O Eu O O O Eu O Eu O Eu Eu O Eu O O O Eu Eu", "tags": "11101010110010101110000110000110000010011010110111100110111000100001110011112122211211121222111221212222121122212221211121121112211112211221222211111111111111111111", "positions_angstrom": [[3.779, 8.973, 10.728], [10.27, 1.302, 10.169], [2.605, 7.247, 12.891], [9.895, 1.526, 6.084], [5.897, 4.005, 12.09], [2.95, 8.216, 5.362], [3.74, 8.224, 12.17], [3.954, 6.67, 8.787], [8.363, 4.66, 12.637], [10.289, 1.247, 11.793], [7.539, 0.433, 5.316], [5.524, 9.154, 5.287], [1.37, 7.019, 11.835], [8.316, 4.594, 7.728], [7.448, 0.034, 11.506], [4.426, 3.384, 8.61], [3.868, 2.143, 12.327], [6.996, 5.246, 8.551], [2.09, 8.172, 14.119], [0.412, 2.685, 6.627], [1.203, 8.597, 7.273], [1.874, 0.763, 8.252], [1.94, 2.366, 6.211], [6.426, 6.803, 8.206], [6.858, 7.9, 13.289], [10.326, 4.081, 6.062], [7.068, 9.426, 5.757], [8.041, 10.284, 8.357], [0.317, 2.795, 8.256], [5.144, 8.591, 9.932], [2.722, 1.271, 11.51], [9.375, 7.399, 7.308], [2.1, 6.208, 6.856], [9.219, 7.242, 5.69], [4.06, 9.236, 6.017], [2.875, 1.327, 7.062], [2.411, 0.81, 14.499], [3.12, 4.274, 8.282], [8.546, 5.795, 5.365], [7.145, 5.113, 11.741], [6.437, 1.348, 11.676], [1.636, 7.568, 6.084], [5.618, 7.934, 14.32], [5.764, 4.244, 8.257], [7.357, 5.219, 10.137], [5.306, 2.546, 11.58], [8.265, 1.59, 6.193], [5.095, 7.763, 8.524], [1.285, 7.406, 10.27], [4.807, 2.823, 10.073], [7.619, 10.199, 9.909], [0.289, 7.352, 5.157], [3.415, 0.221, 6.018], [6.835, 9.274, 12.326], [2.428, 8.518, 9.968], [9.588, 9.929, 8.021], [6.533, 6.508, 12.369], [2.152, 2.25, 10.323], [8.956, 0.326, 12.11], [7.849, 1.303, 7.771], [10.303, 8.498, 8.071], [2.657, 5.803, 8.331], [1.525, 6.032, 9.442], [7.112, 9.356, 7.389], [8.732, 4.411, 6.184], [4.313, 8.902, 7.568], [8.168, 8.371, 5.156], [1.023, 1.757, 9.248], [3.278, 5.96, 13.586], [10.441, 8.057, 9.638], [4.19, 2.051, 7.707], [7.878, 3.098, 5.691], [4.026, 10.048, 17.854], [8.714, 6.484, 17.641], [0.593, 6.437, 19.865], [7.426, 8.469, 19.463], [0.647, 4.402, 23.588], [2.69, 3.332, 17.69], [4.149, 4.402, 23.588], [0.648, 9.651, 23.589], [9.4, 1.992, 21.579], [4.631, 0.558, 16.098], [3.546, 8.658, 16.482], [7.649, 9.65, 23.588], [7.894, 10.087, 18.379], [4.223, 4.667, 18.133], [5.902, 7.187, 19.515], [4.15, 9.65, 23.589], [2.484, 7.224, 19.478], [5.899, 9.968, 21.769], [5.897, 1.995, 21.579], [9.4, 9.967, 21.768], [8.655, 2.031, 15.042], [5.798, 3.24, 17.642], [0.836, 4.28, 17.338], [2.398, 8.5, 23.16], [4.145, 7.21, 23.526], [0.474, 5.769, 16.025], [9.4, 3.251, 23.161], [9.418, 3.796, 17.724], [4.149, 5.835, 22.058], [7.651, 4.401, 23.589], [7.651, 7.209, 23.529], [4.15, 1.961, 23.536], [9.217, 7.189, 19.45], [2.398, 4.72, 21.77], [1.972, 8.915, 18.702], [2.449, 5.894, 17.981], [9.4, 4.715, 21.766], [5.899, 3.25, 23.162], [9.4, 8.5, 23.16], [7.726, 0.899, 20.008], [0.649, 7.209, 23.533], [4.15, 0.588, 22.063], [2.393, 7.246, 21.575], [4.157, 5.992, 19.946], [0.65, 1.96, 23.535], [4.077, 0.755, 19.845], [7.586, 4.741, 17.758], [0.643, 10.234, 18.068], [2.401, 1.998, 21.581], [4.45, 8.423, 19.06], [9.434, 2.395, 19.433], [2.399, 3.252, 23.164], [0.705, 0.836, 19.909], [9.702, 8.897, 18.551], [2.467, 2.142, 19.435], [5.9, 4.718, 21.771], [5.9, 7.243, 21.577], [5.91, 2.092, 19.454], [7.654, 5.948, 19.965], [0.766, 3.351, 19.342], [7.6, 3.322, 19.376], [7.65, 0.585, 22.062], [0.648, 5.837, 22.059], [0.244, 9.715, 16.165], [4.01, 4.947, 16.061], [7.649, 1.959, 23.531], [0.65, 0.588, 22.062], [7.422, 4.594, 15.753], [7.651, 5.834, 22.06], [9.402, 7.243, 21.577], [5.899, 8.5, 23.159], [2.4, 9.972, 21.772], [5.298, 2.882, 14.655], [0.863, 3.016, 15.754], [4.21, 3.3, 19.686], [5.492, 5.056, 14.414], [3.679, 0.06, 10.985], [10.303, 2.431, 12.864], [6.039, 0.512, 18.153], [6.671, 1.77, 15.939], [9.409, 1.003, 17.989], [3.315, 2.397, 15.632], [7.74, 9.617, 16.503], [3.91, 9.593, 14.522], [9.345, 4.014, 14.49], [8.306, 7.698, 13.987], [2.559, 6.692, 15.78], [1.322, 0.575, 12.072], [2.393, 0.837, 17.756], [5.874, 5.928, 17.956], [9.177, 8.026, 15.952], [0.219, 1.021, 14.814]]}, "run_times": ["melt and quench of 2 cells with the learned potential PET-MAD, 64 runs (164 atoms): 2,331 to 5,099 s each on 4 vCPUs (AMD EPYC, Intel Xeon).", "r²SCAN relaxation in VASP, 128 runs (164 atoms): 930 to 4,250 s each on 16 vCPUs (AMD EPYC, Intel Xeon).", "HSE06 single point in VASP, 4 runs (164 atoms): 1,273 to 1,551 s each on 16 vCPUs (AMD EPYC)."]}